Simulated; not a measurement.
{"formula": "Mn5Ga2Si", "space_group": "I4/mmm", "property": "optical response and colour of a metal", "method": {"name": "r²SCAN", "program": "dft", "known_error": "In our tests on 21 metals, its reflectance near 633 nm missed the measured one by 4 percentage points in the median, but by 19 to 28 in copper, TiN and AuAl₂, and in an earlier test by 38 in VN."}, "notes": ["The spectrum is that of independent particles, without local fields or spin–orbit coupling. The free electrons' damping isn't calculated, but taken as 0.1 eV. The transitions between bands are smeared by 0.1 eV, and their lifetimes, which would smooth peaks and dips, are left out.", "A reflectance is a flat surface's at normal incidence, and the colour is that of its mirror reflection in daylight. They and ε are means over polarisations. The film is free-standing and has that mean ε, and the sunlight is AM1.5G. The sphere is far smaller than the wavelength, and a value for a range is a mean over photon energy.", "These are the figures of the magnetic order that is given, and can change much with that order. The plasma energy and colour can be far off if the moments are false.", "The lowest plasmon is taken as the first energy at which ε₁ rises through zero with an ε₂ under 2, or under 5 if that zero is sharp. The strongest peak of energy loss can lie far higher. Over 8 eV ε₁ often grazes zero, so the plasmon can be many eV wide, and another zero could have counted. Its energy hasn't been tested against measurement.", "The remaining notes are on the crystal's structure and ground state.", "r²SCAN can give a metal moments that are too large, or that the real one lacks, and can choose the wrong order.", "r²SCAN's large moments on Mn made several metals' volumes over 5% too large in our tests."], "caution": "The crystal's structure or ground state is in some doubt; see the notes after the results.", "structure": {"cell": {"a": 3.744, "c": 14.625}, "sites": [["Mn", "2a", 0, 0, 0], ["Mn", "8g", 0, 0.5, 0.1214], ["Ga", "4e", 0, 0, 0.2485], ["Si", "2b", 0, 0, 0.5]], "relaxed_in": "r²SCAN", "starting_structure": "a calculated one from the Alexandria database"}, "values": {"unscreened_plasma_energy_of_free_electrons_eV": 4.27, "least_unscreened_plasma_energy_over_polarisations_eV": 3.92, "polarisation_of_plasmon_and_onset": "along c", "lowest_plasmon_eV": 17.89, "interband_onset_eV": null, "reflectance_percent": {"450 nm": 52, "550 nm": 52, "633 nm": 52, "650 nm": 52}, "permittivity_at_633_nm": {"ε1": 5.2, "ε2": 21}, "interband_ε2": {"0.5 eV": 45, "0.75 eV": 40, "1 eV": 28, "1.25 eV": 22, "1.5 eV": 20, "2 eV": 21, "3 eV": 14, "5 eV": 12}, "colour_CIELAB": {"L*": 78, "a*": -1, "b*": 0, "C*": 1}, "sunlight_absorbed_by_an_opaque_piece_percent": 45, "daylight_through_a_10_nm_film_percent": 21, "width_of_hyperbolic_range_eV": 0.0, "absorption_of_a_small_sphere_in_water_um2_per_um3": {"400 to 700 nm": 13, "700 to 1350 nm": 5.6}, "mean_interband_ε2_from_800_to_2500_nm": 30}, "ground_state": {"method": "r²SCAN", "program": "dft", "energy_above_hull_meV_per_atom": 48, "magnetic_order": "ferrimagnetic", "kind_of_order_is_decided_in_this_method": false}, "notes_on_the_results": {"notes": ["The free electrons' plasma energy is 4.27 eV (3.9 across c and 4.9 along c). The plasmon is given for light polarised along c, where the crystal conducts best. That polarisation's ε₁ first rises through zero at 1.66 eV, but with an ε₂ of 21 that is too damped to count as a plasmon. The lowest zero that is sharp, or has little loss, is the plasmon at 17.89 eV.", "Up to 8 eV, the mean ε₂ of the transitions between bands has a local peak of 13 at 5.1 eV. For light polarised along c, the ε₂ of the transitions between bands is already over 1 at 0.3 eV, the lowest energy that is looked at, so no onset is given. A clear window, in which it stays under 1 just above the plasmon, is looked for only where the plasmon lies under 5 eV.", "At 633 nm, depending on the polarisation, it reflects 51% across c and 54% along c, a contrast of 4 points by the unrounded values.", "The absorption of a small sphere of it in water has no strong, clear peak between 0.5 and 5 eV, but rises to 36 μm² per μm³ by 5 eV. The sphere's plasmon needs ε₁ near −3.5 and a small ε₂.", "From 3.35 eV to 4.02 eV, ε₁ is negative for one polarisation and positive for another, and that is the widest of several such stretches. But to count as hyperbolic it has to be larger in size than ε₂ in both, and no such range is 0.05 eV wide. Within that stretch it comes nearest at 3.69 eV, where ε is 1.0 + 11i across c and −0.91 + 9.4i along c.", "The remaining notes are on the crystal's structure and ground state.", "The magnetic order is undecided, since the lowest states are too close to rank with confidence."]}, "run_times": {"this_property": ["r²SCAN single point with independent-particle optics (8 atoms, 800 k-points, 58 empty bands, spin-polarised): 38 min on 4 vCPUs (AMD EPYC)."]}}